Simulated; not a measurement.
{"series": "Ir(CH2CHCH2)2* → Ir(CH2CHCH2)(CH2CHCH)* + H*, on the clean faces of conductors", "what_changes": "the face", "about": "These values are gathered from the members' own records, and the series may have further members that aren't given here. A pair of members is compared in the methods that have both. The methods disagree on it if two put it in opposite orders, each by more than any stated margin, and it's otherwise too close to tell if one is within that margin. Signs are counted likewise. A percentage is null where the mean size is within the margin. Agreement between methods doesn't show that they're right.", "quantities": [{"quantity": "the reaction's energy, in eV", "methods_and_checks": ["Plane-wave PAW DFT. rev-vdW-DF2 made the structures and vibrations, from starts that learned potentials proposed, and r²SCAN+rVV10, optB88-vdW and RPBE are single points on those structures. optB88-vdW is close kin to rev-vdW-DF2, so their agreement shows little, and RPBE has no dispersion, so it binds large fragments too weakly. A star marks what is adsorbed. Each fragment is alone in its cell on a clean face, where a film that grows is crowded and rough. Energies are electronic, with no zero-point energy unless they say so. Against 9 binding energies of H, O and small molecules on Ru, Rh and Ir, derived from measurements, the mean absolute error was 0.33 eV (29% of the mean size) in rev-vdW-DF2, 0.49 (43%) in r²SCAN+rVV10, 0.33 (29%) in optB88-vdW and 0.29 (25%) in RPBE. In rev-vdW-DF2, all of them were too strong. RPBE's error is mostly that of NH₃ and two alkanes, which it binds too weakly or not at all. In rev-vdW-DF2, 7 differences between them of over 0.2 eV (0.61 on average) were 25% off, and 100% had the right sign. So rev-vdW-DF2 missed our pass mark (0.2 eV and 25%, with differences under 50% off and 85% right in sign). Trends between faces are barely tested. No measured case had a halogen, a precursor or a large ligand, or was on Mo or a compound. In all 26 whole reactions that were checked against tabulated enthalpies (of metal halides, carbonyls and RuO₄), all four methods put the way from the gaseous precursor to the film too far uphill, by a mean 1.6 to 1.9 eV a molecule (47% to 57% of the mean size). Their spread doesn't show this error, and how it's shared among the steps is unknown."], "members": [{"member": "Ir(100)", "rev-vdW-DF2": -0.43, "r²SCAN+rVV10": -0.5, "optB88-vdW": -0.35, "RPBE": -0.52}, {"member": "Ir(111)", "rev-vdW-DF2": -0.34, "r²SCAN+rVV10": -0.47, "optB88-vdW": -0.29, "RPBE": -0.25}, {"member": "Ir(211)", "rev-vdW-DF2": -0.4, "r²SCAN+rVV10": -0.53, "optB88-vdW": -0.29, "RPBE": -0.31}, {"member": "IrAl(110)", "note": "Ir(CH2CHCH2)2* is 0.10 eV higher in rev-vdW-DF2 in the lowest pose found with no bond past the usual limit.", "rev-vdW-DF2": -0.97, "r²SCAN+rVV10": -1.01, "optB88-vdW": -0.94, "RPBE": -0.93}, {"member": "IrSi(011)", "rev-vdW-DF2": -0.05, "r²SCAN+rVV10": -0.22, "optB88-vdW": 0.08, "RPBE": 0.03}], "agreement": {"margin": 0.05, "all methods but RPBE": {"on_each_member's_sign": {"agree": 4, "disagree": 1}, "on_each_pair's_order": {"agree": 7, "disagree": 0, "too_close_to_tell": 3}}, "all methods": {"on_each_member's_sign": {"agree": 4, "disagree": 1}, "on_each_pair's_order": {"agree": 7, "disagree": 0, "too_close_to_tell": 3}}, "r²SCAN+rVV10 against rev-vdW-DF2": {"on_each_member's_sign": {"agree": 4, "disagree": 0, "too_close_to_tell": 1}, "on_each_pair's_order": {"agree": 8, "disagree": 0, "too_close_to_tell": 2}, "mean_difference": -0.108, "mean_absolute_difference_as_percent_of_the_mean_size": 24.7, "mean_absolute_difference_in_changes_between_members_as_percent_of_their_mean_size": 16.6}, "optB88-vdW against rev-vdW-DF2": {"on_each_member's_sign": {"agree": 4, "disagree": 0, "too_close_to_tell": 1}, "on_each_pair's_order": {"agree": 8, "disagree": 0, "too_close_to_tell": 2}, "mean_difference": 0.08, "mean_absolute_difference_as_percent_of_the_mean_size": 18.3, "mean_absolute_difference_in_changes_between_members_as_percent_of_their_mean_size": 13.5}, "RPBE against rev-vdW-DF2": {"on_each_member's_sign": {"agree": 4, "disagree": 0, "too_close_to_tell": 1}, "on_each_pair's_order": {"agree": 9, "disagree": 0, "too_close_to_tell": 1}, "mean_difference": 0.042, "mean_absolute_difference_as_percent_of_the_mean_size": 17.8, "mean_absolute_difference_in_changes_between_members_as_percent_of_their_mean_size": 21.2}}}, {"quantity": "the barrier, as the rise from the reactants to the highest of them, the top and the products, in eV", "methods_and_checks": ["Plane-wave PAW DFT. rev-vdW-DF2 made the structures and vibrations, from starts that learned potentials proposed, and r²SCAN+rVV10, optB88-vdW and RPBE are single points on those structures. optB88-vdW is close kin to rev-vdW-DF2, so their agreement shows little, and RPBE has no dispersion, so it binds large fragments too weakly. A star marks what is adsorbed. Each fragment is alone in its cell on a clean face, where a film that grows is crowded and rough. Energies are electronic, with no zero-point energy unless they say so. Against 15 barriers of small molecules on Ru, Rh, Ir and NiAl, derived from measurements (three are those of functionals that match molecular beams, one of them RPBE), the mean absolute error was 0.41 eV (46% of the mean size) in rev-vdW-DF2, 0.50 (55%) in r²SCAN+rVV10, 0.35 (39%) in optB88-vdW and 0.16 (18%) in RPBE. On average rev-vdW-DF2 put the 7 from the gas 0.56 eV (77%) too low, the 5 splittings on the surface 0.29 eV (31%) too low and the 3 recombinations 0.28 eV (22%) too high. In rev-vdW-DF2, 29 differences between them of over 0.2 eV (0.87 on average) were 58% off, and 86% had the right sign. So rev-vdW-DF2 missed our pass mark (0.2 eV and 25%, with differences under 50% off and 85% right in sign). RPBE met it. Trends between faces are barely tested. No measured case had a halogen, a precursor or a large ligand, or was on Mo or a silicide. In all 26 whole reactions that were checked against tabulated enthalpies (of metal halides, carbonyls and RuO₄), all four methods put the way from the gaseous precursor to the film too far uphill, by a mean 1.6 to 1.9 eV a molecule (47% to 57% of the mean size). Their spread doesn't show this error, and how it's shared among the steps is unknown."], "members": [{"member": "Ir(100)", "rev-vdW-DF2": 0.35, "r²SCAN+rVV10": 0.31, "optB88-vdW": 0.45, "RPBE": 0.38}, {"member": "Ir(111)", "rev-vdW-DF2": 0.4, "r²SCAN+rVV10": 0.34, "optB88-vdW": 0.51, "RPBE": 0.5}, {"member": "Ir(211)", "rev-vdW-DF2": 0.41, "r²SCAN+rVV10": 0.35, "optB88-vdW": 0.48, "RPBE": 0.47}, {"member": "IrAl(110)", "note": "Ir(CH2CHCH2)2* is 0.10 eV higher in rev-vdW-DF2 in the lowest pose found with no bond past the usual limit.", "rev-vdW-DF2": 0.08, "r²SCAN+rVV10": 0.04, "optB88-vdW": 0.14, "RPBE": 0.12}, {"member": "IrSi(011)", "rev-vdW-DF2": 0.95, "r²SCAN+rVV10": 0.94, "optB88-vdW": 0.98, "RPBE": 0.7}], "agreement": {"margin": 0.05, "all methods but RPBE": {"on_each_member's_sign": {"agree": 4, "disagree": 0, "too_close_to_tell": 1}, "on_each_pair's_order": {"agree": 7, "disagree": 0, "too_close_to_tell": 3}}, "all methods": {"on_each_member's_sign": {"agree": 4, "disagree": 0, "too_close_to_tell": 1}, "on_each_pair's_order": {"agree": 7, "disagree": 0, "too_close_to_tell": 3}}, "r²SCAN+rVV10 against rev-vdW-DF2": {"on_each_member's_sign": {"agree": 4, "disagree": 0, "too_close_to_tell": 1}, "on_each_pair's_order": {"agree": 7, "disagree": 0, "too_close_to_tell": 3}, "mean_difference": -0.042, "mean_absolute_difference_as_percent_of_the_mean_size": 9.6, "mean_absolute_difference_in_changes_between_members_as_percent_of_their_mean_size": 6.7}, "optB88-vdW against rev-vdW-DF2": {"on_each_member's_sign": {"agree": 5, "disagree": 0}, "on_each_pair's_order": {"agree": 7, "disagree": 0, "too_close_to_tell": 3}, "mean_difference": 0.074, "mean_absolute_difference_as_percent_of_the_mean_size": 16.9, "mean_absolute_difference_in_changes_between_members_as_percent_of_their_mean_size": 11.1}, "RPBE against rev-vdW-DF2": {"on_each_member's_sign": {"agree": 5, "disagree": 0}, "on_each_pair's_order": {"agree": 8, "disagree": 0, "too_close_to_tell": 2}, "mean_difference": -0.004, "mean_absolute_difference_as_percent_of_the_mean_size": 21.9, "mean_absolute_difference_in_changes_between_members_as_percent_of_their_mean_size": 40.6}}}]}